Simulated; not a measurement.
{"formula": "K3InF6", "space_group": "P2_1/c", "property": "orbital make-up of the electronic states", "method": {"name": "r²SCAN, with Löwdin's projections of the states", "program": "our DFT code", "known_error": "In our tests on 61 crystals, our DFT code and VASP agreed within 0.05 eV on a centre and 1 point on a share nine times in ten, but another choice of orbitals often changes a share by 10 to 60% of itself, and typically moves a centre by 0.1 eV, or by 0.3 for an early metal's d and 0.7 for a metal's p."}, "notes": ["Our DFT code projects the states on free atoms' orbitals, made orthogonal by Löwdin's method, and our own script averages over energy, so counts and shares are approximate.", "A shell's centre is the mean energy of the middle 80% of its filled states, over all its element's atoms, and its marks are the means around their 10% and 90% points. Its count includes its share of the bonds, so a formally empty shell has one too.", "What a shell has below the lowest energy that is counted, as in the 2s bands of N, O and F, is left out, so its count can be short.", "Energies are from the valence-band top, and states are counted down to −12 eV, or −17 for K 3p and In 5s. A shell may have gaps between its marks, so its centre is a mean and needn't be a level. Weight in a distant band can pull a mark far out, and the centre too.", "The shares of the highest filled and the lowest empty state are means over any states that are degenerate with them. Those within 0.3 eV can differ, since a flatter band nearby can outweigh that state.", "These states are calculated without spin–orbit coupling, which would split In 5p.", "The remaining notes are on the crystal's structure and ground state.", "The gap of a halide in r²SCAN is typically 25 to 35% too narrow, by our tests."], "caution": "Some of these results are doubtful; see the notes after them.", "values": {"filled_shells": {"K 3p": {"electrons_per_atom": 6.0, "centre_eV": -9.21, "lower_mark_eV": -9.4, "upper_mark_eV": -9.0}, "In 5s": {"electrons_per_atom": 0.4, "centre_eV": -3.27, "lower_mark_eV": -3.3, "upper_mark_eV": -3.2}, "In 5p": {"electrons_per_atom": 0.5, "centre_eV": -1.74, "lower_mark_eV": -2.8, "upper_mark_eV": -1.3}, "F 2p": {"electrons_per_atom": 5.7, "centre_eV": -0.67, "lower_mark_eV": -2.1, "upper_mark_eV": -0.1}}, "shares_within_0.3_eV_of_the_valence_band_top_percent": {"F 2p": 97, "the rest": 3}, "shares_within_0.3_eV_of_the_conduction_band_bottom_percent": {"In 5s": 21, "F 2p": 9, "the rest": 70}, "shares_of_the_highest_filled_state_percent": {"F 2p": 94, "the rest": 6}, "shares_of_the_lowest_empty_state_percent": {"In 5s": 19, "F 2p": 8, "the rest": 74}}, "structure": {"cell": {"a": 6.188, "b": 6.468, "c": 10.705, "beta": 124.59}, "sites": [["K", "2a", 0, 0, 0], ["K", "4e", 0.2275, 0.0555, 0.7458], ["In", "2d", 0.5, 0, 0.5], ["F", "4e", 0.1809, 0.1767, 0.4529], ["F", "4e", 0.2621, 0.7366, 0.4307], ["F", "4e", 0.3896, 0.0535, 0.2794]], "relaxed_in": "r²SCAN", "starting_structure": "a calculated one from the Open Quantum Materials Database"}, "ground_state": {"method": "r²SCAN", "program": "our DFT code", "energy_above_hull_meV_per_atom": 0, "magnetic_order": "none"}, "notes_on_the_results": {"notes": ["The highest energy at which K 3p holds most of the states is −8.88 eV, and the next band begins 5.50 eV above that.", "The rest of the states lies in shells that aren't named, such as most elements' outer s, or in no orbital, as between the atoms. At the conduction-band bottom it is so large that the named shells are a poor description. Most metals' empty p shells aren't projected on, so their neighbours' counts and shares take in part of that weight."]}, "run_times": {"this_property": ["Our DFT code, r²SCAN single point with density of states (20 atoms, 48 k-points, 567-point k-mesh for the density of states): 25 s on 16 vCPUs (AMD EPYC)."]}}